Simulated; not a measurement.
{"formula": "BaMn2Sb2", "space_group": "I4/mmm", "property": "sound speeds, the Debye temperature, and rough estimates of the thermal conductivity", "method": {"name": "Christoffel's equation for sound, starting from the crystal as relaxed in revPBE+D3", "program": "dft", "in_general": "The elastic constants, from strained cells in the ground state's own method, give the speeds and the Debye temperature. Cahill's model gives the conductivity of a glass, and Slack's formula a rough one for the crystal, with no scattering calculated and the anharmonicity guessed from Poisson's ratio. In our test on 51 measured crystals, with r²SCAN's elastic constants, Slack's was typically off by a factor of 2.6, either way. The ground state's own program gives the stresses. Our own scripts fit the elastic constants to them, and apply the published formulas."}, "caution": "Some of these results are doubtful; see the notes after them.", "structure": {"cell": {"a": 4.307, "c": 14.008}, "sites": [["Ba", "2a", 0, 0, 0], ["Mn", "4d", 0, 0.5, 0.25], ["Sb", "4e", 0, 0, 0.3655]], "relaxed_in": "revPBE+D3", "starting_structure": "a calculated one from the Materials Project"}, "values": {"longitudinal_sound_speed_of_a_polycrystal_in_km/s": null, "shear_sound_speed_of_a_polycrystal_in_km/s": null, "Debye_mean_of_the_sound_speeds_in_km/s": null, "highest_sound_speed_in_any_direction_in_km/s": null, "lowest_sound_speed_in_any_direction_in_km/s": null, "acoustic_impedance_of_a_polycrystal_in_MRayl": null, "Debye_temperature_from_the_elastic_constants_in_K": null, "least_lattice_thermal_conductivity_at_300_K_by_Cahill's_model_in_W/(m_K)": null, "lattice_thermal_conductivity_at_300_K_by_Slack's_formula_in_W/(m_K)": null}, "notes_on_the_results": {"notes": ["Sound, from the elastic constants by the DFT code's revPBE+D3: not settled. A strained cell lies 0.7 meV per atom higher than it would if its stress were linear in the strain, so the stresses give no reliable elastic constants. That can happen where a strain lets an open shell's orbitals or spins settle into another state, or where the crystal is near an instability."], "on_the_method": {"caveats": ["D3's coefficients change steeply with this crystal's size, which may have given it a false cell, energy, modulus or magnetic order."]}}, "run_times": {"this_calculation": ["revPBE+D3 relaxation in a fixed cell for the elastic constants, 5 runs (5 atoms, 16×16×16 k-mesh, spin-polarised): from 63 s (1 step) to 18 min (15 steps) on 16 vCPUs, summing to 41 min.", "revPBE+D3 single point for the elastic constants (5 atoms, 16×16×16 k-mesh, spin-polarised): 21 s on 16 vCPUs (AMD EPYC).", "Together these used 11 vCPU-hours."]}}